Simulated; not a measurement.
{"material": "amorphous SiO₂/largely crystalline HfO₂ with an oxide layer of 75% Ra and 25% Ta", "family": "dipole layers between amorphous silica and largely crystalline hafnia", "design": {"dopant": "Ra", "codopant": "Ta", "share": 25}, "added_cations_1e14_per_cm2": {"Ra": 5.44, "Ta": 1.81}, "method": "Learned potentials made this structure. NEP89 quenched the two films, and PET-MAD relaxed them, and then, with every mass set to 25 u, melted the middle of the stack at 5000 K, held it at 3200 K for 4.5 ps, cooled it to 1400 K in 9 ps and then to 100 K, and relaxed it. r²SCAN at 500 eV (PAW, Γ point, dipole correction) then relaxed it for up to 12 steps, towards 0.12 eV/Å. Atoms tagged 0 stayed where the potentials put them, and those tagged 2 moved as one body. The undoped stacks' and crystalline oxides' values were calculated beforehand in the DFT code, with the same PAW files. A threshold shift is the vacuum step of a blank, which is the same stack with a layer of HfO₂, less this stack's.", "check_against_measurements": "This method missed its check: for six elements, differences between mean shifts were 0.32 V off, where 0.25 was allowed and predicting no change gives 0.44. That supports a large change's direction, and not its size. The other quantities are unchecked. No measured shift was compared for Ra.", "limits": "There is no silicon channel, gate metal or fixed charge, and the layer was put at the interface by hand. The potentials have no explicit long-range electrostatics. PET-MAD's energies favour large dipoles more than r²SCAN's do, so it probably exaggerates differences between layers. The slab's free faces can set its gap. The melt's height is fixed by an assumed volume for each oxide, which the added thickness mostly repeats.", "note": "This is one small glass. Its step scatters from glass to glass by 0.6 to 1.2 V, depending on the layer, so only the mean of many is a prediction. A state's shares are as the DFT code divides it among the atoms, and another division would give other shares.", "zero_of_the_shifts": "The blank only adds HfO₂ to HfO₂, which should shift nothing, yet its vacuum step lies 0.26 ± 0.05 V from that of the stack with no layer, for an unknown cause. So the zero of these shifts is unsure by about that much, and those from the blank were mostly more negative than the measured ones.", "threshold_shift_of_all_cells_V": {"mean": -0.951, "standard_error": 0.089, "cells": 128, "mean_from_the_stack_with_no_layer": -0.686}, "r2SCAN": {"vacuum_step_hafnia_less_silica_eV": -0.846, "slab_gap_eV": 4.123, "highest_filled_state_shares": {"O": 0.95, "Si": 0.0, "Hf": 0.04, "Ra": 0.0, "Ta": 0.0}, "lowest_empty_state_shares": {"O": 0.6, "Si": 0.02, "Hf": 0.15, "Ra": 0.2, "Ta": 0.02}, "threshold_shift_V": -0.814, "largest_force_left_eV_per_angstrom": 0.167, "dopants": {"Ra": {"effective_coordination_number": 5.47, "oxygen_bond_angstrom": 2.813, "share_of_its_oxygens_on_Si": 0.27, "share_of_its_oxygens_on_Hf": 0.64}, "Ta": {"effective_coordination_number": 5.59, "oxygen_bond_angstrom": 1.975, "share_of_its_oxygens_on_Si": 0.3, "share_of_its_oxygens_on_Hf": 0.4}}, "Si_O_Si_bridges": 45, "oxygens_on_one_Si": 6, "O_O_bonds": 0}, "structure_from_the_learned_potentials": {"cell_angstrom": [10.5, 10.5, 30.0], "elements": "O O O O O O Si O O O O Si O Si O O O O O O Si Si O O O Si O O Si Si O O Si O O O Si Si O O O Si O Si O Si O O O O O Si Si Si O O Si Si O Si O Si O Si O O O Si O O O Si O Hf Hf O O Hf O Hf Hf O O Hf O O Hf O O O O O Hf Hf Hf O O O O O O Hf O Hf O O O Hf O Hf O Hf Hf Hf O O Hf O O O O O O Hf O O O O O O O O Hf O O O Hf Hf O O Hf Hf O O O O O Ra O O O Ra O Ra Ra O Ta Ra Ra Ta O O O", "tags": "0111001010010010101010111001010000101100101101000110011100100100110111011222112211222222211111112221222212221112211111212111122211211221212221111111111111111111111", "positions_angstrom": [[5.513, 0.102, 5.539], [9.513, 0.797, 9.85], [0.886, 4.725, 13.517], [6.444, 6.908, 10.127], [1.048, 9.253, 6.302], [4.401, 6.578, 8.427], [4.34, 3.62, 9.677], [0.268, 1.223, 5.497], [6.961, 0.086, 14.554], [9.171, 1.807, 7.484], [7.974, 6.078, 5.369], [4.915, 0.804, 10.837], [6.774, 4.021, 6.348], [9.333, 6.546, 8.111], [7.944, 0.468, 12.121], [2.059, 8.61, 8.616], [9.448, 9.001, 10.946], [5.366, 3.629, 8.429], [9.414, 6.644, 9.721], [2.837, 3.448, 8.989], [5.204, 7.595, 9.354], [8.251, 4.642, 6.148], [4.35, 4.914, 10.668], [8.162, 7.163, 12.058], [5.257, 0.264, 12.348], [6.03, 10.327, 8.553], [4.247, 4.987, 6.385], [6.264, 0.31, 10.048], [10.263, 1.562, 8.636], [2.804, 9.197, 9.951], [8.074, 7.434, 7.556], [4.642, 2.486, 6.13], [9.298, 1.867, 5.864], [9.106, 3.44, 5.426], [10.45, 0.539, 12.275], [2.879, 0.58, 6.038], [6.654, 0.728, 13.148], [1.279, 5.548, 12.222], [4.71, 0.629, 8.012], [7.489, 8.835, 5.442], [2.445, 0.615, 13.109], [4.408, 0.924, 6.422], [0.294, 6.846, 11.941], [1.546, 0.564, 11.818], [7.22, 0.104, 7.499], [4.296, 5.504, 12.2], [5.75, 8.758, 8.316], [9.016, 5.047, 7.537], [2.831, 7.26, 6.482], [1.73, 1.942, 10.957], [3.625, 0.104, 10.168], [1.318, 0.357, 6.418], [1.547, 7.996, 7.208], [1.559, 3.27, 10.011], [1.663, 9.568, 11.066], [1.364, 4.598, 10.902], [7.268, 7.373, 6.123], [4.265, 6.544, 6.805], [6.384, 8.244, 16.281], [5.257, 3.793, 6.817], [1.049, 0.831, 7.955], [6.796, 6.395, 11.652], [5.643, 7.14, 6.163], [7.098, 10.354, 5.887], [4.699, 2.388, 10.698], [4.018, 8.169, 10.356], [0.276, 7.023, 7.491], [9.246, 0.062, 11.254], [7.076, 4.843, 12.006], [0.233, 3.019, 9.155], [8.124, 0.929, 5.225], [9.48, 7.404, 11.146], [9.401, 1.87, 20.461], [0.398, 1.865, 24.344], [0.398, 7.12, 24.342], [5.651, 3.018, 24.765], [4.996, 7.014, 19.956], [3.67, 1.424, 20.633], [9.152, 8.269, 24.767], [9.149, 9.705, 23.238], [0.313, 3.401, 20.52], [7.415, 10.229, 18.475], [2.143, 8.267, 24.768], [7.398, 7.121, 24.347], [7.398, 0.616, 22.757], [3.897, 0.615, 22.755], [2.148, 4.454, 23.245], [5.649, 8.269, 24.775], [9.149, 5.827, 24.716], [1.974, 4.477, 21.166], [5.823, 4.605, 20.998], [2.583, 7.222, 20.788], [7.251, 10.305, 20.452], [1.125, 9.087, 17.116], [7.435, 3.284, 20.641], [1.356, 10.466, 15.861], [7.402, 3.342, 22.951], [3.898, 5.867, 22.76], [0.401, 5.858, 22.763], [9.152, 4.459, 21.097], [0.4, 3.332, 22.953], [3.898, 7.118, 24.347], [5.645, 0.578, 24.712], [2.147, 9.702, 23.237], [3.996, 0.17, 19.269], [0.398, 8.582, 22.944], [2.151, 5.825, 24.717], [5.65, 4.458, 23.241], [7.72, 7.638, 19.429], [3.723, 8.688, 20.034], [1.694, 7.497, 15.979], [5.648, 9.706, 23.243], [9.152, 4.456, 23.244], [6.578, 5.979, 19.109], [7.331, 4.077, 18.892], [9.638, 8.646, 16.698], [2.482, 3.583, 18.072], [5.564, 9.519, 21.08], [2.146, 3.014, 24.773], [6.352, 1.629, 20.359], [3.899, 3.34, 22.956], [0.427, 9.714, 18.933], [3.886, 3.134, 19.6], [3.696, 5.53, 20.61], [2.854, 5.484, 18.779], [9.147, 0.575, 24.711], [3.899, 8.589, 22.958], [0.398, 0.608, 22.759], [6.02, 4.248, 15.599], [9.137, 9.691, 21.109], [7.397, 5.868, 22.763], [4.373, 6.703, 15.373], [0.336, 0.271, 20.555], [9.149, 3.017, 24.77], [5.646, 5.827, 24.715], [5.358, 6.766, 12.38], [7.399, 1.872, 24.34], [3.152, 6.495, 17.002], [7.397, 8.589, 22.956], [2.147, 0.573, 24.709], [3.897, 1.868, 24.341], [7.871, 8.471, 17.561], [2.226, 9.902, 21.113], [1.669, 1.841, 20.398], [0.541, 3.742, 18.634], [5.2, 5.824, 17.631], [6.394, 2.312, 13.31], [5.822, 2.004, 17.371], [2.909, 8.288, 18.163], [7.696, 6.308, 17.281], [2.245, 4.788, 16.433], [3.448, 8.839, 13.988], [8.503, 3.46, 14.516], [9.549, 0.825, 14.902], [9.969, 5.624, 15.49], [3.373, 2.339, 16.88], [6.176, 6.319, 15.925], [10.437, 7.103, 20.445], [2.903, 2.948, 14.394], [6.89, 4.093, 13.864], [7.336, 6.031, 14.44], [4.711, 4.418, 13.285], [2.808, 6.183, 12.416]]}, "structure_after_r2SCAN": {"cell_angstrom": [10.5, 10.5, 30.0], "elements": "O O O O O O Si O O O O Si O Si O O O O O O Si Si O O O Si O O Si Si O O Si O O O Si Si O O O Si O Si O Si O O O O O Si Si Si O O Si Si O Si O Si O Si O O O Si O O O Si O Hf Hf O O Hf O Hf Hf O O Hf O O Hf O O O O O Hf Hf Hf O O O O O O Hf O Hf O O O Hf O Hf O Hf Hf Hf O O Hf O O O O O O Hf O O O O O O O O Hf O O O Hf Hf O O Hf Hf O O O O O Ra O O O Ra O Ra Ra O Ta Ra Ra Ta O O O", "tags": "0111001010010010101010111001010000101100101101000110011100100100110111011222112211222222211111112221222212221112211111212111122211211221212221111111111111111111111", "positions_angstrom": [[5.513, 0.102, 5.539], [9.506, 0.782, 9.848], [0.844, 4.722, 13.457], [6.437, 6.9, 10.124], [1.048, 9.253, 6.302], [4.401, 6.578, 8.427], [4.332, 3.629, 9.666], [0.268, 1.223, 5.497], [6.664, -0.019, 14.483], [9.171, 1.807, 7.484], [7.974, 6.078, 5.369], [4.88, 0.812, 10.779], [6.774, 4.021, 6.348], [9.333, 6.546, 8.111], [7.936, 0.297, 12.141], [2.059, 8.61, 8.616], [9.46, 8.97, 10.9], [5.366, 3.629, 8.429], [9.379, 6.611, 9.714], [2.837, 3.448, 8.989], [5.197, 7.599, 9.36], [8.251, 4.642, 6.148], [4.348, 4.949, 10.609], [8.136, 7.15, 12.056], [5.204, 0.18, 12.248], [6.03, 10.327, 8.553], [4.247, 4.987, 6.385], [6.266, 0.359, 10.022], [10.263, 1.562, 8.636], [2.794, 9.202, 9.958], [8.074, 7.434, 7.556], [4.642, 2.486, 6.13], [9.298, 1.867, 5.864], [9.106, 3.44, 5.426], [10.438, 0.507, 12.298], [2.879, 0.58, 6.038], [6.59, 0.642, 13.052], [1.267, 5.545, 12.185], [4.71, 0.629, 8.012], [7.489, 8.835, 5.442], [2.413, 0.498, 13.233], [4.408, 0.924, 6.422], [0.264, 6.824, 11.91], [1.553, 0.519, 11.914], [7.22, 0.104, 7.499], [4.243, 5.512, 12.143], [5.75, 8.758, 8.316], [9.016, 5.047, 7.537], [2.831, 7.26, 6.482], [1.758, 1.922, 11.042], [3.605, 0.115, 10.09], [1.318, 0.357, 6.418], [1.547, 7.996, 7.208], [1.58, 3.227, 10.049], [1.675, 9.574, 11.074], [1.383, 4.591, 10.871], [7.268, 7.373, 6.123], [4.265, 6.544, 6.805], [5.91, 7.966, 16.155], [5.257, 3.793, 6.817], [1.049, 0.831, 7.955], [6.774, 6.365, 11.651], [5.643, 7.14, 6.163], [7.098, 10.354, 5.887], [4.684, 2.396, 10.676], [4.019, 8.182, 10.35], [0.276, 7.023, 7.491], [9.265, 0.024, 11.256], [7.051, 4.818, 11.997], [0.252, 2.989, 9.184], [8.124, 0.929, 5.225], [9.459, 7.382, 11.133], [8.835, 1.075, 20.434], [-0.388, 1.093, 24.511], [-0.387, 6.348, 24.51], [4.865, 2.246, 24.933], [4.364, 6.293, 20.226], [3.034, 0.922, 20.813], [8.366, 7.497, 24.934], [8.364, 8.933, 23.406], [-0.357, 2.616, 20.6], [6.782, 9.882, 18.467], [1.358, 7.495, 24.936], [6.612, 6.349, 24.514], [6.612, -0.156, 22.925], [3.112, -0.157, 22.923], [1.363, 3.682, 23.413], [4.863, 7.497, 24.942], [8.363, 5.055, 24.883], [1.227, 3.791, 21.305], [4.868, 3.691, 21.337], [1.894, 6.441, 20.89], [6.563, 9.546, 20.462], [0.534, 8.738, 17.332], [6.566, 2.75, 20.847], [0.665, 10.419, 16.522], [6.616, 2.57, 23.118], [3.113, 5.095, 22.928], [-0.384, 5.086, 22.93], [8.43, 3.622, 21.262], [-0.386, 2.56, 23.12], [3.112, 6.346, 24.514], [4.86, -0.194, 24.88], [1.362, 8.93, 23.404], [3.158, -0.441, 19.55], [-0.387, 7.81, 23.111], [1.365, 5.053, 24.884], [4.864, 3.686, 23.408], [6.882, 7.527, 19.487], [2.99, 8.024, 20.302], [1.235, 7.295, 16.089], [4.862, 8.934, 23.41], [8.366, 3.684, 23.412], [5.931, 5.73, 19.115], [6.501, 3.792, 19.182], [9.106, 8.309, 16.664], [1.876, 3.136, 18.0], [4.847, 8.856, 21.21], [1.361, 2.242, 24.941], [5.713, 1.003, 20.44], [3.113, 2.568, 23.124], [-0.324, 8.866, 19.16], [3.084, 2.558, 19.673], [2.99, 4.757, 20.72], [2.406, 4.917, 18.774], [8.362, -0.197, 24.878], [3.114, 7.817, 23.125], [-0.388, -0.164, 22.926], [5.732, 3.981, 15.541], [8.378, 8.99, 21.293], [6.612, 5.096, 22.93], [3.888, 6.35, 15.391], [-0.383, -0.488, 20.749], [8.363, 2.245, 24.938], [4.861, 5.055, 24.882], [5.323, 6.762, 12.353], [6.613, 1.1, 24.507], [2.597, 6.133, 17.034], [6.612, 7.817, 23.123], [1.361, -0.199, 24.876], [3.112, 1.096, 24.509], [7.335, 8.198, 17.516], [1.376, 8.975, 21.316], [1.008, 1.086, 20.842], [-0.008, 2.955, 18.724], [4.647, 5.606, 17.639], [6.402, 2.233, 13.094], [5.392, 1.66, 17.538], [2.34, 7.736, 18.381], [7.147, 6.062, 17.367], [1.541, 4.492, 16.464], [3.973, 8.783, 14.06], [8.345, 3.463, 14.5], [9.361, 0.821, 14.964], [9.692, 5.742, 15.225], [3.029, 2.125, 16.811], [5.7, 5.979, 15.924], [9.836, 6.392, 20.629], [2.769, 3.008, 14.379], [6.726, 3.986, 13.813], [6.929, 5.92, 14.456], [4.633, 4.376, 13.176], [2.779, 6.199, 12.364]]}, "run_times": ["melt and quench of 2 cells with the learned potential PET-MAD, 64 runs (163 atoms): 2,093 to 5,482 s each on 4 vCPUs (AMD EPYC, Intel Xeon).", "r²SCAN relaxation, 128 runs (163 atoms): 359 to 2,235 s each on 16 vCPUs (AMD EPYC, Intel Xeon).", "HSE06 single point, 4 runs (163 atoms): 521 to 1,198 s each on 16 vCPUs (AMD EPYC, Intel Xeon)."]}